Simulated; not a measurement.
{"formula": "La6Si2SbTe3", "space_group": "C2/m", "property": "relaxed structure and formation energy", "method": {"name": "r²SCAN+rVV10", "program": "dft"}, "notes": ["A learned potential took the relaxation's first steps, and DFT finished it. No distortion of lower symmetry was looked for, except any that an order of spins or orbitals brings, so the crystal may be unstable against one.", "The values with spin–orbit coupling rest on a further run, with no atom moved. All the others leave it out.", "The hull is built from a list of measured and predicted phases of these elements, in the same method. Most of those were relaxed by a learned potential and then loosely by DFT, which in a few left the potential's cell as it was.", "The states at the Fermi level are averaged over about 0.1 eV.", "A label such as La1 counts that element's sites, in the structure's order.", "The formation energy is relative to double hcp La, diamond Si, rhombohedral Sb and trigonal Te.", "Our list of phases has no other structure of this formula, so none was compared."], "structure": {"cell": {"a": 19.836, "b": 4.507, "c": 9.149, "beta": 103.95}, "sites": [["La", "4i", 0.1671, 0, 0.1047], ["La", "4i", 0.1729, 0, 0.5692], ["La", "4i", 0.4909, 0, 0.7496], ["Si", "4i", 0.3329, 0, 0.6661], ["Sb", "2a", 0, 0, 0], ["Te", "2c", 0, 0, 0.5], ["Te", "4i", 0.3364, 0, 0.1665]], "relaxed_in": "r²SCAN+rVV10", "before_relaxation": {"source": "a calculated one from the Alexandria database", "space_group": "C2/m", "cell": {"a": 19.848, "b": 4.515, "c": 9.153, "beta": 103.85}, "sites": [["La", "4i", 0.1674, 0, 0.1049], ["La", "4i", 0.1729, 0, 0.5689], ["La", "4i", 0.4909, 0, 0.7492], ["Si", "4i", 0.3327, 0, 0.666], ["Sb", "2a", 0, 0, 0], ["Te", "2c", 0, 0, 0.5], ["Te", "4i", 0.3364, 0, 0.1667]]}}, "values": {"formation_energy_eV_per_atom": -1.498, "energy_above_hull_meV_per_atom": 9, "cohesive_energy_eV_per_atom": 5.27, "band_gap_eV": 0.0, "states_at_fermi_level_per_eV_per_atom": 0.24, "unenhanced_sommerfeld_coefficient_mJ_per_K2_per_mol_of_atoms": 0.56, "density_g_per_cm3": 5.83, "volume_Å3_per_atom": 33.08, "magnetic_order": "none", "formation_energy_with_spin_orbit_eV_per_atom": -1.497, "band_gap_with_spin_orbit_eV": 0.0, "states_at_fermi_level_with_spin_orbit_per_eV_per_atom": 0.24, "dimensions_of_bonding": 3, "is_polar": false, "nearest_neighbours_Å": {"La–Si": 3.04, "La–Sb": 3.19, "La–Te": 3.24}, "neighbours": {"La1": "2 Si at 3.08 Å, 1 Sb at 3.22 Å and 3 Te (1 at 3.27 and 2 at 3.34 Å)", "La2": "3 Si (1 at 3.08 and 2 at 3.10 Å) and 3 Te (1 at 3.33 and 2 at 3.34 Å)", "La3": "1 Si at 3.04 Å, 2 Sb at 3.19 Å and 3 Te (2 at 3.24 and 1 at 3.33 Å)", "Si": "6 La (1 at 3.04, 3 at 3.08 and 2 at 3.10 Å) [octahedron, angles 86 to 94°]", "Sb": "6 La (4 at 3.19 and 2 at 3.22 Å) [octahedron, angles 85 to 95°]", "Te1": "6 La (4 at 3.24 and 2 at 3.33 Å) [TeLa₆ octahedron, angles 84 to 96°]", "Te2": "6 La (1 at 3.27, 1 at 3.33 and 4 at 3.34 Å) [TeLa₆ octahedron, angles 84 to 95°]"}, "lowest_mixture_of_other_formulas": [{"formula": "La3SiTe2", "space_group": "Fddd", "share_of_atoms": 0.7, "formation_energy_eV_per_atom": -1.576, "structure_is_from": "Alexandria"}, {"formula": "La6Sb5Te", "space_group": "C2/m", "share_of_atoms": 0.2, "formation_energy_eV_per_atom": -1.609, "structure_is_from": "Alexandria"}, {"formula": "LaSi", "space_group": "Cmcm", "share_of_atoms": 0.1, "formation_energy_eV_per_atom": -0.824, "structure_is_from": "the Materials Project"}], "energy_above_that_mixture_meV_per_atom": 9}, "notes_on_the_results": {"notes": ["Through its 3 Te, each La shares edges with 3 La, and corners with 9 La (La–Te–La 84 to 180°). That count leaves out Si and Sb.", "No lower state came from starting with parallel spins."], "on_the_method": {"known_error": "On compounds with a large volume per atom in our tests, it missed measured formation enthalpies by 0.06 eV per atom and volumes by 1.7% on average. Its competing phases and elements may have used any of our builds. Put on one zero, their energies agreed within 0.13 meV per atom in nine of ten, but about one magnetic run in fifty ended in another state."}}, "run_times": {"relaxation_and_ground_state": ["The learned potential PET-MAD, first guess at the structure, which DFT may not use (12 atoms): 17 s on 4 vCPUs (Intel Xeon).", "r²SCAN+rVV10 single point (12 atoms, 24 k-points, spin-polarised): 27 s on 4 vCPUs (AMD EPYC).", "r²SCAN+rVV10 single point, 4 runs (12 atoms): from 8 s (96 k-points, light settings) to 20 s (96 k-points, spin-polarised, light settings) on 16 vCPUs (AMD EPYC), summing to 63 s.", "r²SCAN+rVV10 relaxation (12 atoms, 96 k-points, 5 steps): 24 s on 16 vCPUs (AMD EPYC).", "r²SCAN+rVV10 single point with band energies (12 atoms, 135 k-points, bands at 178 k-points): 25 s on 16 vCPUs (AMD EPYC).", "r²SCAN+rVV10 single point with density of states (12 atoms, 80 k-points, 640-point k-mesh for the density of states): 22 s on 16 vCPUs (AMD EPYC).", "r²SCAN+rVV10+SOC single point with density of states (12 atoms, 80 k-points, 640-point k-mesh for the density of states): 2.2 min on 16 vCPUs (AMD EPYC).", "Together these used 74 vCPU-minutes."]}}